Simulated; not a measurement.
{"formula": "Ba2AuSi3", "space_group": "Fmmm", "property": "electric field gradients and quadrupole couplings", "method": {"name": "r²SCAN", "program": "dft", "known_error": "These runs use's own PAW data, which differ from the ground state's."}, "notes": ["The gradients are for atoms at rest. Vzz is the tensor's principal value of largest size. A coupling is the size of eQVzz/h, for the isotope's tabulated quadrupole moment Q (Stone, IAEA, INDC(NDS)-0833, 2021). A site's number counts its element's sites in the structure's order.", "Spin–orbit coupling is left out, which can move the gradients at and beside Au. In our tests it moved some heavy elements' by next to nothing, and Bi's in Bi₂Se₃ by over half."], "caution": "Some of these results are doubtful; see the notes after them.", "values": {"sites": {"Ba1": {"Vzz_1e21_V_per_m2": -8.13, "asymmetry": 0.51, "isotope": "137Ba", "quadrupole_coupling_size_MHz": 46.4, "highest_NQR_line_MHz": 24.2}, "Ba2": {"Vzz_1e21_V_per_m2": -5.99, "asymmetry": 0.57, "isotope": "137Ba", "quadrupole_coupling_size_MHz": 34.2, "highest_NQR_line_MHz": 18.0}, "Au": {"Vzz_1e21_V_per_m2": 47.3, "asymmetry": 0.06, "Vzz_axis": "along b", "isotope": "197Au", "quadrupole_coupling_size_MHz": 625, "highest_NQR_line_MHz": 313}, "Si1": {"Vzz_1e21_V_per_m2": 1.45, "asymmetry": 0.42}, "Si2": {"Vzz_1e21_V_per_m2": 1.56, "asymmetry": 0.32}}}, "structure": {"cell": {"a": 8.505, "b": 10.062, "c": 14.71}, "sites": [["Ba", "8f", 0.25, 0.25, 0.25], ["Ba", "8h", 0, 0.2468, 0], ["Au", "8i", 0, 0, 0.3336], ["Si", "8i", 0, 0, 0.1621], ["Si", "16n", 0.2448, 0, 0.0812]], "relaxed_in": "r²SCAN", "starting_structure": "a calculated one from the Open Quantum Materials Database"}, "ground_state": {"method": "r²SCAN", "program": "dft", "energy_above_hull_meV_per_atom": 0, "magnetic_order": "none"}, "notes_on_the_results": {"notes": ["By Löwdin's projections in the DFT code, Au's d orbitals hold 9.60 electrons, and dxy + dx²−y² − (dxz + dyz)/2 − dz² is −0.05, with z along the axis of Vzz. These counts move charge from anions to cations, so they compare only between sites with like neighbours, and to about 0.03 electron. A positive imbalance makes Vzz more positive, but uneven p orbitals, which aren't counted, often outweigh it.", "The gradient at Au is less sure than the known error says. Those of linear gold(I) were 11 to 38% too small, and those of square-planar gold(III) up to 1.9 mm/s off, most of all where the measured one is near zero.", "At Ba1, Ba2, Si1 and Si2, a coarser mesh of k-points may change the gradient by up to a quarter, or by 0.04 × 10²¹ V/m² where it is small."]}, "run_times": {"this_property": ["r²SCAN single point with electric field gradients (12 atoms, 720 k-points): 46 s on 4 vCPUs (Intel Xeon).", "r²SCAN single point with electric field gradients on a coarser k-mesh as a check (12 atoms, 288 k-points): 1.7 min on 4 vCPUs (Intel Xeon).", "r²SCAN single point (12 atoms, 288 k-points): 11 s on 16 vCPUs (AMD EPYC).", "Together these used 13 vCPU-minutes."]}}